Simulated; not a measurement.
{"formula": "CrMoF6", "space_group": "R-3", "property": "magnetocrystalline anisotropy and orbital moments", "method": {"name": "r²SCAN with spin–orbit coupling, in the projected form, by second variation, without the spins' canting", "program": "dft", "known_error": "On insulators with first-row d³ or high-spin d⁵ ions in our tests, it missed the measured anisotropy by up to 0.35 meV per magnetic atom. On eight of those in the DFT code, second variation missed by up to 0.13 meV, which was half of that crystal's measured value, and gave the wrong sign for one with a tiny anisotropy. r²SCAN has no unique form for spins that can tilt. On 60 random magnets with small cells, in the DFT code but with older PAW data and coarser k-meshes, the spin–orbit part in its multicollinear form, which we trust less, differed from the projected form's by a median of 21%, and had the other sign for 6."}, "notes": ["In the calculated order, spins are opposed in all of the Cr–Mo pairs at 3.73 Å and in none of the Cr–Cr pairs at 5.07 Å. The real crystal's pattern can be another.", "With 4d and 5d ions we have set three insulators against measurements, whose sizes are uncertain by a factor of two or three. For SrRu₂O₆ and NaOsO₃ r²SCAN gave the measured easy axis, but a smaller size, by up to about five times, or fifteen with canting left out. For (NH₄)₂ReF₆, with rubidium standing in for its ammonium, it gave about twice the size that a powder's susceptibility suggests, and the other sign.", "The anisotropy is for 0 K, and includes the dipolar energy. We haven't tested the orbital moments against measurements.", "The remaining notes are on the crystal's structure and ground state.", "The gap in r²SCAN+U may be too narrow, but a U on Mo or W can also open a gap in a crystal that is really a metal.", "r²SCAN+U can choose the wrong magnetic order, or give one to a crystal that really has none."], "caution": "Some of these results are doubtful; see the notes after them.", "structure": {"cell": {"a": 5.067, "c": 13.883}, "sites": [["Cr", "3a", 0, 0, 0], ["Mo", "3b", 0, 0, 0.5], ["F", "18f", 0.0156, 0.3725, 0.7467]], "relaxed_in": "r²SCAN+U (U = 1 eV on Cr and 2.7 eV on Mo)", "starting_structure": "a calculated one from the Materials Project"}, "values": {"anisotropy_constant_MJ_per_m3": -0.27, "anisotropy_energy_meV_per_magnetic_atom": -0.087, "easy_plane_at_right_angles_to": "c", "direction_is_clear_of_the_known_error": false, "orbital_moments_μB": {"spins along c": {"Cr": -0.024, "Mo": -0.073}, "spins along [0.40 1 0]": {"Cr": -0.024, "Mo": -0.075}}}, "ground_state": {"method": "r²SCAN+U", "program": "dft", "energy_above_hull_meV_per_atom": 0, "magnetic_order": "ferrimagnetic"}, "notes_on_the_results": {"notes": ["Spin–orbit coupling is added to the collinear state by second variation. In r²SCAN the spin moments within atomic spheres are Cr 2.35, Mo −1.72 μB. This calculation leaves out the U, so its moments and gap differ from the ground state's. The magnetic atoms are taken to be those of Cr and Mo. Without spin–orbit coupling, and on a rough k-mesh, the gap is about 1.8 eV.", "The spins come out lying in the plane at right angles to c. Along c they cost 0.087 meV per magnetic atom more, so K = −0.271 MJ/m³, to within about 0.001 from the k-points and their smearing. In our tests on insulators semilocal functionals have missed by as much as this K, so which direction is easiest is in some doubt.", "In meV per magnetic atom, the energy along [0.40 1 0] less that along c is made of −0.081 from spin–orbit coupling in second variation and −0.007 from the dipolar fields between the atoms (without a sample's shape). Half the change in each element's spin–orbit energy is Cr +0.002, Mo −0.084, F −0.001. That splits what two elements cause together equally between them, and would add up to the first part if second order were exact.", "Orbital moments are means over a site's atoms, projected on orthogonalised (Löwdin) atomic orbitals, in second variation, and positive where parallel to the atom's spin.", "The dipolar part is summed over the spin density of the run without spin–orbit coupling. It leaves out each atom's field on itself, taking an atom to be all the points that lie nearest to it. With touching spheres as the atoms, it would be −0.008 meV per magnetic atom, in place of −0.007.", "In its projected form, r²SCAN sees the spin density only along the direction that is being tested, so a tilt of the spins away from that direction has no exchange field. Symmetry lets the spins cant when they lie along some of these directions. The projected form leaves out the energy of that canting, which can exceed the whole anisotropy, and reverse its sign. Second variation in the multicollinear form, which includes canting but can also give an ion a false anisotropy, above all one of spin ½, would make the whole energy along [0.40 1 0] less that along c −0.284 meV per magnetic atom, in place of −0.087, and [0.72 1 0.01] the easiest direction.", "The finest k-mesh has 864 points, with a smearing of 0.05 eV. The directions are compared by their free energies at that smearing. The PAW data and the cutoff, of 627 eV, are the defaults of the DFT code.", "The remaining notes are on the crystal's structure and ground state.", "The crystal's relaxation began in space group P-1 with 8 atoms in the primitive cell, and ended within 0.03 Å of the higher symmetry of space group R-3."]}, "run_times": {"this_property": ["r²SCAN single point (8 atoms, 108 k-points, spin-polarised): 13 s on 4 vCPUs (Intel Xeon).", "NumPy and SciPy, dipolar sum over the spin density: 3 s on 4 vCPUs (Intel Xeon).", "r²SCAN single point with force-theorem magnetic anisotropy, continued from the converged state, 2 runs (8 atoms, 108 k-points, 864-point k-mesh for the non-self-consistent bands, spin-polarised): 1.8 to 2.1 min each on 4 vCPUs (Intel Xeon).", "Together these used 17 vCPU-minutes."]}}